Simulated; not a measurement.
{"formula": "Sr2MgTcO6", "space_group": "Fm-3m", "property": "magnetic ground state among collinear orders", "method": {"name": "r²SCAN", "program": "dft", "known_error": "On oxides and halides that come out as metals without a U in our tests, it told rightly whether a magnet has a net moment or is an antiferromagnet in 25 of 44, and gave moments to 32 of 38 that have no magnetic order. Its competing phases and elements may have used any of our builds. Put on one zero, their energies agreed within 0.13 meV per atom in nine of ten, but about one magnetic run in fifty ended in another state."}, "notes": ["The moments are spins alone, and a site's is that within a sphere whose radius is about 0.4 of its atom's shortest bond. That holds only a third to three quarters of a 4d or 5d ion's spin.", "The polarisation is averaged over about 0.1 eV.", "Without a U, r²SCAN can turn an insulating oxide or halide with moments into a metal.", "r²SCAN can give a metal moments that are too large, or that the real one lacks, and can choose the wrong order."], "caution": "Some of these results are doubtful; see the notes after them.", "structure": {"cell": {"a": 7.863}, "sites": [["Sr", "8c", 0.25, 0.25, 0.25], ["Mg", "4a", 0, 0, 0], ["Tc", "4b", 0.5, 0.5, 0.5], ["O", "24e", 0.258, 0, 0]], "relaxed_in": "r²SCAN", "starting_structure": "a calculated one from the Open Quantum Materials Database"}, "values": {"magnetic_order": "ferromagnetic", "kind_of_order_is_decided_in_this_method": true, "net_moment_μB_per_formula_unit": 1.0, "magnetisation_T": 0.096, "site_moments_μB": {"Tc": 0.58}, "spin_polarisation_at_fermi_level_percent": 100, "whole_band_gap_of_the_insulating_spin_eV": 1.84, "list_of_orders": [{"order": "parallel spins", "energy_meV_per_magnetic_atom": 0}, {"order": "spins opposed in 1/4 of the Tc–Tc pairs at 5.56 Å", "energy_meV_per_magnetic_atom": 19.1}, {"order": "spins opposed in half of the Tc–Tc pairs at 5.56 Å", "energy_meV_per_magnetic_atom": 33}, {"order": "spins opposed in 2/3 of the Tc–Tc pairs at 5.56 Å (0.4 μB on Tc)", "energy_meV_per_magnetic_atom": 74}]}, "ground_state": {"method": "r²SCAN", "program": "dft", "energy_above_hull_meV_per_atom": 0}, "notes_on_the_results": {"notes": ["By their coarse meshes of k-points, the list's energies can be several meV off.", "This is the lowest state found from nine collinear starts. The list's distances and energies, per Tc, are from rougher runs with fewer k-points, on the structure relaxed from parallel spins. With the two compared states relaxed and with the full k-points, the best other state of short period (spins opposed in half of the pairs at 5.56 Å) lies 34 meV per Tc higher. An order that turns over less often, as with two layers up and two down, or unevenly, as with one spin in four, lies closer to parallel spins, at +19.4 meV per Tc with the full k-points, but isn't counted as the best other state. The list leaves out the state without moments, which lies at +115.", "The Tc ions lie on a symmetry axis and, by a rough count from the net moment, may have their d level partly filled. Uniform strains that split it led to no clearly lower state, but no run started from a Jahn–Teller distortion that alternates from ion to ion. So r²SCAN could have missed a gap that needs such a distortion, or an order of the orbitals or charges.", "It is a half-metal, with its gap in the minority spin."]}}